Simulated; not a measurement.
{"formula": "HfTiGe2Sb2", "space_group": "P4mm", "property": "Bader charges", "method": {"name": "r²SCAN, with Bader's analysis of the density", "program": "our DFT code", "known_error": "In our tests on over 100 crystals, our DFT code's and VASP's mean charges of an element differed by 0.01 e in the median, and by about 0.3 e at most, in perchlorates, where our DFT code's match a calculation with all the electrons."}, "notes": ["Sites are numbered by element in the order of the structure's list, and are given only where an element's atoms differ by 0.05 e or more.", "A Bader charge is not an oxidation state: in a salt it's usually smaller, and in an alloy it also counts how the atoms share the space.", "Our own script averages the atoms' charges, and gives any maximum of the density on a bond between two like atoms of a non-metal or metalloid to those atoms.", "Electrons between the atoms, as in an electride, count as an atom's unless the density has a maximum there.", "The values leave out spin–orbit coupling."], "values": {"mean_charges_e": {"Hf": 1.49, "Ti": 1.3, "Ge": -0.61, "Sb": -0.78}, "charges_of_unlike_sites_e": {"Sb1": -0.71, "Sb2": -0.85}, "mean_basin_volumes_Å3": {"Hf": 14.7, "Ti": 11.1, "Ge": 19.6, "Sb": 26.8}}, "structure": {"cell": {"a": 3.751, "c": 8.426}, "sites": [["Hf", "1a", 0, 0, 0], ["Ti", "1b", 0.5, 0.5, 0.4952], ["Ge", "2c", 0.5, 0, 0.2553], ["Sb", "1a", 0, 0, 0.6251], ["Sb", "1b", 0.5, 0.5, 0.8527]], "relaxed_in": "r²SCAN", "starting_structure": "a calculated one from the Open Quantum Materials Database"}, "ground_state": {"method": "r²SCAN", "program": "our DFT code", "energy_above_hull_meV_per_atom": 17, "magnetic_order": "none"}, "run_times": {"this_property": ["Our DFT code, r²SCAN single point with Bader charges (6 atoms, 726 k-points): 24 s on 4 vCPUs (AMD EPYC)."]}}